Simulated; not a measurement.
{"formula": "Hf2NiZn3", "space_group": "Pmm2", "property": "plasma frequency and Fermi velocity", "method": {"name": "r²SCAN", "program": "The DFT code and BoltzTraP2 26.3.1", "known_error": "In our tests on 28 metals, its plasma frequencies missed the measured ones by 13% in the median and were mostly too high, most of all in the magnets Fe and FeSn, at 1.7 and 2.6 times the measured."}, "notes": ["BoltzTraP2 interpolated the bands from 880 irreducible k-points. The sums over the Fermi surface are at 300 K, without spin–orbit coupling. The plasma frequency is Drude's, unscreened. All electrons are taken to have one mean free path λ, which isn't calculated. Correlations that make electrons heavier are left out."], "structure": {"cell": {"a": 3.099, "b": 4.213, "c": 7.314}, "sites": [["Hf", "1a", 0, 0, 0], ["Hf", "1b", 0, 0.5, 0.4514], ["Ni", "1c", 0.5, 0, 0.3097], ["Zn", "1c", 0.5, 0, 0.6418], ["Zn", "1d", 0.5, 0.5, 0.1374], ["Zn", "1d", 0.5, 0.5, 0.8036]], "relaxed_in": "r²SCAN", "starting_structure": "a calculated one from the Alexandria database"}, "values": {"plasma_frequency_eV": 4.24, "rms_fermi_velocity_1e5_m_per_s": 3.87, "resistivity_times_mean_free_path_1e-16_ohm_m2": 11.5, "lowest_plasma_frequency_eV": 2.96, "highest_plasma_frequency_eV": 5.5, "resistivity_times_mean_free_path_along_best_axis_1e-16_ohm_m2": 7.25, "resistivity_times_mean_free_path_along_worst_axis_1e-16_ohm_m2": 21.9}, "ground_state": {"method": "r²SCAN", "program": "dft", "energy_above_hull_meV_per_atom": 63, "magnetic_order": "none"}, "notes_on_the_results": {"notes": ["The plasma frequency is 5.50 eV along a, 3.86 along b and 2.96 along c, with a root mean square of 4.24. On their own k-mesh, these sums have 0.73 states per eV and atom at the Fermi level.", "The resistivity times λ is 7.25 × 10⁻¹⁶ Ω m² along a, 13.0 along b and 21.9 along c, with a harmonic mean of 11.5."]}, "run_times": {"this_property": ["r²SCAN single point with band energies, 3 runs (6 atoms, 448 k-points): from 17 s (bands at 144 k-points) to 29 s (bands at 320 k-points) on 4 vCPUs (AMD EPYC), summing to 72 s.", "r²SCAN single point with band energies, 2 runs (6 atoms, 448 k-points): 12 s (bands at 364 k-points) and 21 s (bands at 880 k-points) on 16 vCPUs (Intel Xeon).", "BoltzTraP2, band interpolation and Boltzmann transport, 3 runs (6 atoms, 6 bands): from 4 s (144 irreducible k-points) to 7 s (880 irreducible k-points) on 4 vCPUs (Intel Xeon), summing to 15 s.", "Together these used 15 vCPU-minutes."]}}